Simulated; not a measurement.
{"material": "amorphous Nb₂O₅ on monolayer MoS₂", "family": "amorphous insulators on monolayer channels", "design": {"channel": "MoS2", "host": "Nb", "guest": null, "share": 0.3, "nitrogen": 0}, "what": "one periodic stack of amorphous Nb₂O₅ and monolayer MoS₂, with two interfaces", "formula": "Mo12Nb32H8O84S24", "method": "A stack is periodic, with one perfect trigonal prismatic sheet of 12 formula units between the two faces of a film of the insulator. The film was melted and quenched alone by the learned potential PET-MAD, with every mass set to 25 u, and four hydrogens on each face, which extra anions balance (two H₂O in an oxide). Restraints kept it within 21 Å, the anions apart, and each hydrogen on an anion near its face. That potential, with D3's dispersion, laid the sheet on the film and set the stack's height. Then r²SCAN+rVV10 relaxed its atoms for up to about eight steps at Γ, and r²SCAN at one other k-point lined up the sheet and the film's middle by the potentials at their atoms. The insulator's edges are medians over 6 cells of the glass alone, which PET-MAD quenched and r²SCAN relaxed. They are from PBE0 with 1/ε∞ of exact exchange, in one snapshot of PET-MAD's zero-point and 300 K vibrations. The sheet is cut from the 2H crystal, as r²SCAN+rVV10 relaxes that. Its edges are the free sheet's in HSE06, each moved as spin–orbit coupling moves r²SCAN's. The code is our DFT code, but for the crystal, the spin–orbit shifts and the glass's ε∞, which are VASP's.", "check_against_measurements": {"summary": "This method failed its check, against 20 barriers for holes by photoemission on MoS₂ and WS₂ of one or more layers. A change of insulator was 1.31 eV off (root mean square), where 0.5 was allowed and predicting no change gives 1.28. The values were 1.0 eV off, and the worst, one each of TiO₂ and ZnO, 2.5 eV. Three changes of channel on silica were 0.95 eV off, against 0.57. Six conduction edges by internal photoemission were from 0.4 eV too low to 1.4 eV too high. These figures are from before hydrogen was tethered to the anions in the melt. The channel's gap, which the barrier for electrons subtracts, is unchecked, as are the density, the permittivity and the bonds.", "properties": {}}, "caveats": ["The barriers rest on the dipoles of the film's faces, which the potential and the assumed amount of hydrogen set, and the standard errors leave that out. The potential feels no long-range field, and nothing keeps a film unpolarised. So a stack's barriers are for the film's middle, between faces whose own can differ by 2 eV. An insulator that is grown on a sheet may meet it quite differently, and its screening of the sheet's gap isn't included.", "A stack has a gap if r²SCAN gives it over 0.3 eV at its one k-point. The others are averaged in, and the mean is unsound if they are the majority.", "By our own rule, a cell is partly crystallised if its cations' strongest Bragg peak is over half a perfect crystal's. Glassy ones have 0.15 to 0.4 of it, and some lie between.", "The hybrid's gaps of these glasses can miss those of real films by about 2 eV either way. Silica's is 9.9 eV against a measured 8.9 (Afanas'ev and Stesmans, 2000).", "The quick quench leaves defects in some films, such as molecules of water, or silicon with under four anions."], "this_stack": {"electron_barrier_ev": 0.174, "hole_barrier_ev": 3.006, "r2scan_gap_at_one_k_point_ev": 1.411}, "mean_of_all_stacks": {"electron_barrier_ev": 0.379, "hole_barrier_ev": 2.801, "percent_with_a_gap": 100.0}, "partly_crystallised": false, "strongest_bragg_peak_of_the_cations": 0.237, "closest_pair_across_without_hydrogen": {"atoms": "S–O", "angstrom": 2.97}, "hydrogens_on_no_anion": 0, "oxygens_with_two_or_more_hydrogens": 2, "quench_ps": 14.1, "structure_from_learned_potential": {"lattice_angstrom": [[11.0, 0.0, 0.0], [-5.5, 9.526, 0.0], [0.0, 0.0, 26.87]], "sites_fractional": [["Mo", 0.1619, 0.6547, 0.0602], ["S", 0.8285, 0.3221, 0.0023], ["S", 0.8282, 0.3211, 0.1181], ["Mo", 0.3288, 0.9896, 0.0604], ["S", 0.9938, 0.6528, 0.0033], ["S", 0.9951, 0.6547, 0.1177], ["Mo", 0.1619, 0.1567, 0.0606], ["S", 0.8287, 0.8225, 0.0023], ["S", 0.8283, 0.8231, 0.1181], ["Mo", 0.3284, 0.4894, 0.0599], ["S", 0.9953, 0.1555, 0.0024], ["S", 0.9944, 0.1559, 0.1181], ["Mo", 0.4951, 0.8225, 0.0597], ["S", 0.1614, 0.4885, 0.0021], ["S", 0.1619, 0.4886, 0.118], ["Mo", 0.4951, 0.3229, 0.0605], ["S", 0.1622, 0.9904, 0.0031], ["S", 0.1618, 0.9895, 0.1184], ["Mo", 0.6613, 0.6562, 0.0604], ["S", 0.3288, 0.3225, 0.0025], ["S", 0.329, 0.3243, 0.1182], ["Mo", 0.8284, 0.989, 0.0601], ["S", 0.4953, 0.6561, 0.002], ["S", 0.4936, 0.6563, 0.1175], ["Mo", 0.6615, 0.1551, 0.0599], ["S", 0.3279, 0.8229, 0.0022], ["S", 0.329, 0.8226, 0.1179], ["Mo", 0.8272, 0.4874, 0.0607], ["S", 0.4947, 0.1566, 0.0025], ["S", 0.4956, 0.1564, 0.1181], ["Mo", 0.9946, 0.8219, 0.0603], ["S", 0.6616, 0.489, 0.0027], ["S", 0.6611, 0.4898, 0.1186], ["Mo", 0.9951, 0.3218, 0.0601], ["S", 0.6622, 0.989, 0.0019], ["S", 0.6615, 0.9887, 0.1175], ["Nb", 0.6871, 0.4759, 0.6509], ["O", 0.1311, 0.2319, 0.8336], ["O", 0.7359, 0.6382, 0.7047], ["Nb", 0.4585, 0.6002, 0.6121], ["O", 0.0621, 0.0471, 0.7692], ["O", 0.6521, 0.9411, 0.2354], ["O", 0.2521, 0.9251, 0.4399], ["O", 0.2982, 0.3007, 0.3987], ["O", 0.5298, 0.0882, 0.8843], ["O", 0.1094, 0.7147, 0.6379], ["O", 0.697, 0.7469, 0.319], ["Nb", 0.0043, 0.7922, 0.5969], ["O", 0.6102, 0.0715, 0.4441], ["O", 0.0141, 0.7888, 0.7265], ["O", 0.4735, 0.8419, 0.8419], ["Nb", 0.4187, 0.6788, 0.4787], ["O", 0.2823, 0.0855, 0.729], ["O", 0.6596, 0.9836, 0.3505], ["O", 0.5036, 0.4894, 0.6634], ["O", 0.1789, 0.6058, 0.2641], ["O", 0.322, 0.4831, 0.4558], ["Nb", 0.5314, 0.509, 0.7403], ["O", 0.4595, 0.5985, 0.5443], ["O", 0.0194, 0.8017, 0.9194], ["O", 0.9063, 0.5433, 0.3187], ["Nb", 0.2265, 0.8941, 0.3687], ["O", 0.4544, 0.7583, 0.3181], ["O", 0.3553, 0.3771, 0.7668], ["O", 0.1892, 0.7147, 0.3528], ["O", 0.9792, 0.6906, 0.2273], ["O", 0.1311, 0.1817, 0.6824], ["Nb", 0.2418, 0.1897, 0.797], ["O", 0.6594, 0.0509, 0.5876], ["Nb", 0.6766, 0.1332, 0.6475], ["O", 0.5658, 0.3489, 0.7118], ["Nb", 0.1353, 0.3338, 0.4183], ["O", 0.6373, 0.2242, 0.5252], ["Nb", 0.4839, 0.1521, 0.7306], ["Nb", 0.2473, 0.9254, 0.5088], ["O", 0.077, 0.4489, 0.6829], ["Nb", 0.5948, 0.774, 0.3761], ["Nb", 0.6146, 0.1074, 0.3747], ["Nb", 0.0814, 0.2744, 0.6414], ["O", 0.8412, 0.6367, 0.6153], ["Nb", 0.1623, 0.5854, 0.628], ["O", 0.8473, 0.5047, 0.5146], ["O", 0.0744, 0.5042, 0.5708], ["O", 0.6347, 0.6905, 0.2186], ["O", 0.6073, 0.4291, 0.3788], ["O", 0.0847, 0.1683, 0.4664], ["Nb", 0.0408, 0.5614, 0.4911], ["O", 0.5789, 0.6549, 0.4366], ["O", 0.8269, 0.0713, 0.5125], ["Nb", 0.9736, 0.0027, 0.4135], ["O", 0.5654, 0.8482, 0.5087], ["O", 0.6384, 0.4712, 0.2799], ["O", 0.5993, 0.4515, 0.5829], ["Nb", 0.909, 0.0749, 0.8112], ["O", 0.3634, 0.7021, 0.6242], ["O", 0.4475, 0.7771, 0.4165], ["O", 0.1275, 0.9522, 0.6367], ["O", 0.6514, 0.9677, 0.6875], ["O", 0.9215, 0.4797, 0.7777], ["O", 0.0825, 0.9514, 0.3773], ["O", 0.4415, 0.2058, 0.8034], ["Nb", 0.0802, 0.9697, 0.7024], ["O", 0.0538, 0.1861, 0.5802], ["O", 0.5396, 0.6841, 0.739], ["O", 0.2272, 0.8351, 0.8471], ["O", 0.9532, 0.9106, 0.4745], ["O", 0.6291, 0.7502, 0.6361], ["O", 0.2314, 0.0518, 0.8492], ["O", 0.6252, 0.2189, 0.3088], ["O", 0.9992, 0.1778, 0.3826], ["O", 0.5393, 0.3961, 0.4748], ["O", 0.9356, 0.7126, 0.8173], ["Nb", 0.0462, 0.8661, 0.8599], ["O", 0.2551, 0.4389, 0.6245], ["O", 0.0861, 0.7571, 0.539], ["O", 0.4831, 0.0129, 0.7735], ["O", 0.7844, 0.8913, 0.4012], ["O", 0.4225, 0.9766, 0.5304], ["Nb", 0.2987, 0.5847, 0.3121], ["O", 0.7795, 0.9318, 0.7713], ["Nb", 0.9016, 0.3484, 0.7281], ["O", 0.8826, 0.218, 0.6585], ["O", 0.9513, 0.2378, 0.7648], ["O", 0.3693, 0.505, 0.2672], ["Nb", 0.6565, 0.3963, 0.5253], ["O", 0.8466, 0.4945, 0.6947], ["O", 0.9209, 0.8924, 0.5698], ["Nb", 0.9853, 0.0507, 0.5257], ["O", 0.1511, 0.8738, 0.2985], ["O", 0.1935, 0.0457, 0.5308], ["Nb", 0.702, 0.8391, 0.7015], ["O", 0.9413, 0.9615, 0.8587], ["Nb", 0.719, 0.3961, 0.3347], ["O", 0.0438, 0.4048, 0.4606], ["O", 0.7941, 0.1097, 0.8528], ["O", 0.2559, 0.6807, 0.4963], ["O", 0.7626, 0.3004, 0.386], ["O", 0.4681, 0.5623, 0.3548], ["Nb", 0.4074, 0.026, 0.8367], ["O", 0.1813, 0.4582, 0.3624], ["Nb", 0.5756, 0.5955, 0.2794], ["O", 0.7076, 0.2211, 0.7245], ["O", 0.6969, 0.3138, 0.6291], ["O", 0.8948, 0.928, 0.6838], ["Nb", 0.4702, 0.4501, 0.417], ["O", 0.4138, 0.0257, 0.3598], ["Nb", 0.8588, 0.6111, 0.7565], ["Nb", 0.0679, 0.6823, 0.2861], ["O", 0.6714, 0.5336, 0.7871], ["O", 0.484, 0.0757, 0.6687], ["Nb", 0.6333, 0.0385, 0.514], ["O", 0.028, 0.6471, 0.4396], ["H", 0.6417, 0.9441, 0.2711], ["H", 0.9713, 0.7607, 0.2085], ["H", 0.6432, 0.7841, 0.2165], ["H", 0.6029, 0.9849, 0.2215], ["H", 0.5055, 0.8332, 0.8092], ["H", 0.7205, 0.1267, 0.8648], ["H", 0.2304, 0.7504, 0.8524], ["H", 0.556, 0.8795, 0.8628]]}, "structure_after_r2scan": {"lattice_angstrom": [[11.0, 0.0, 0.0], [-5.5, 9.526, 0.0], [0.0, 0.0, 26.87]], "sites_fractional": [["Mo", 0.1669, 0.634, 0.0641], ["S", 0.8331, 0.3008, 0.0062], ["S", 0.8333, 0.301, 0.1227], ["Mo", 0.3337, 0.9682, 0.0649], ["S", 0.9999, 0.6338, 0.0063], ["S", 0.0008, 0.6333, 0.1218], ["Mo", 0.1668, 0.1347, 0.0651], ["S", 0.8334, 0.8013, 0.0067], ["S", 0.8338, 0.8006, 0.1229], ["Mo", 0.333, 0.4675, 0.0642], ["S", 0.0002, 0.1339, 0.0066], ["S", 0.9998, 0.1348, 0.123], ["Mo", 0.4997, 0.8009, 0.064], ["S", 0.1662, 0.467, 0.0061], ["S", 0.1668, 0.4678, 0.1225], ["Mo", 0.5, 0.3014, 0.065], ["S", 0.1679, 0.9692, 0.007], ["S", 0.1665, 0.9674, 0.123], ["Mo", 0.6666, 0.6346, 0.0647], ["S", 0.3333, 0.3004, 0.0066], ["S", 0.3335, 0.302, 0.123], ["Mo", 0.8336, 0.9677, 0.0648], ["S", 0.5002, 0.6342, 0.0061], ["S", 0.4986, 0.6342, 0.122], ["Mo", 0.6666, 0.1346, 0.0645], ["S", 0.3331, 0.8019, 0.0061], ["S", 0.3333, 0.8005, 0.1226], ["Mo", 0.8331, 0.4674, 0.0644], ["S", 0.4998, 0.135, 0.0068], ["S", 0.5005, 0.1347, 0.123], ["Mo", 0.0004, 0.8009, 0.0644], ["S", 0.6662, 0.4677, 0.0066], ["S", 0.6672, 0.4684, 0.123], ["Mo", 0.9998, 0.3009, 0.0645], ["S", 0.6674, 0.9682, 0.0062], ["S", 0.6657, 0.967, 0.1222], ["Nb", 0.6905, 0.484, 0.6461], ["O", 0.1278, 0.2396, 0.8281], ["O", 0.7377, 0.6486, 0.7011], ["Nb", 0.4592, 0.6117, 0.6089], ["O", 0.0572, 0.0528, 0.7664], ["O", 0.6883, 0.9655, 0.2407], ["O", 0.2609, 0.9663, 0.4446], ["O", 0.2902, 0.2961, 0.3991], ["O", 0.5232, 0.1065, 0.8839], ["O", 0.1056, 0.7189, 0.6373], ["O", 0.6977, 0.7311, 0.3256], ["Nb", 0.0106, 0.8045, 0.5951], ["O", 0.594, 0.0627, 0.4431], ["O", 0.0148, 0.7975, 0.7237], ["O", 0.4714, 0.859, 0.8458], ["Nb", 0.4279, 0.685, 0.476], ["O", 0.2812, 0.0945, 0.7284], ["O", 0.6485, 0.976, 0.3488], ["O", 0.5092, 0.4985, 0.6557], ["O", 0.1697, 0.5955, 0.2591], ["O", 0.317, 0.4831, 0.4545], ["Nb", 0.5324, 0.5139, 0.7362], ["O", 0.4668, 0.5997, 0.5421], ["O", 0.0095, 0.8079, 0.9177], ["O", 0.8859, 0.5045, 0.3144], ["Nb", 0.1918, 0.8509, 0.3788], ["O", 0.4663, 0.7495, 0.3105], ["O", 0.3567, 0.384, 0.7628], ["O", 0.1918, 0.6905, 0.3459], ["O", 0.9728, 0.6869, 0.2291], ["O", 0.1324, 0.1916, 0.6807], ["Nb", 0.2408, 0.1964, 0.7931], ["O", 0.6545, 0.0559, 0.5868], ["Nb", 0.6702, 0.135, 0.6469], ["O", 0.5629, 0.3579, 0.7076], ["Nb", 0.1344, 0.3367, 0.4153], ["O", 0.6869, 0.2566, 0.5191], ["Nb", 0.4909, 0.1635, 0.7318], ["Nb", 0.261, 0.9738, 0.5113], ["O", 0.0721, 0.4598, 0.6776], ["Nb", 0.5982, 0.7752, 0.3739], ["Nb", 0.5831, 0.0854, 0.3734], ["Nb", 0.078, 0.2862, 0.6422], ["O", 0.8461, 0.6456, 0.6115], ["Nb", 0.1617, 0.5958, 0.6213], ["O", 0.868, 0.547, 0.5005], ["O", 0.0723, 0.5286, 0.5616], ["O", 0.6337, 0.7075, 0.2262], ["O", 0.5954, 0.4256, 0.3752], ["O", 0.077, 0.1788, 0.4668], ["Nb", 0.0607, 0.587, 0.4855], ["O", 0.5776, 0.6543, 0.4368], ["O", 0.8228, 0.0758, 0.5105], ["Nb", 0.9683, 0.0051, 0.4161], ["O", 0.5553, 0.8551, 0.5091], ["O", 0.6195, 0.4618, 0.2773], ["O", 0.6216, 0.458, 0.5749], ["Nb", 0.9079, 0.0828, 0.8082], ["O", 0.3601, 0.714, 0.6166], ["O", 0.4402, 0.7708, 0.4133], ["O", 0.1383, 0.9614, 0.6355], ["O", 0.6499, 0.9743, 0.6873], ["O", 0.9274, 0.496, 0.7745], ["O", 0.0701, 0.9407, 0.3843], ["O", 0.4426, 0.215, 0.8006], ["Nb", 0.0845, 0.9807, 0.7002], ["O", 0.0405, 0.2046, 0.5799], ["O", 0.5387, 0.6885, 0.7326], ["O", 0.2206, 0.8424, 0.848], ["O", 0.9531, 0.9192, 0.4786], ["O", 0.6288, 0.763, 0.6322], ["O", 0.2289, 0.0622, 0.8463], ["O", 0.5798, 0.1911, 0.3088], ["O", 0.9971, 0.1763, 0.3816], ["O", 0.5407, 0.3929, 0.4712], ["O", 0.9293, 0.7254, 0.8146], ["Nb", 0.0416, 0.8749, 0.859], ["O", 0.2512, 0.4517, 0.6222], ["O", 0.1065, 0.7925, 0.5369], ["O", 0.4818, 0.0192, 0.7739], ["O", 0.7771, 0.8969, 0.405], ["O", 0.4377, 0.0207, 0.5309], ["Nb", 0.291, 0.5881, 0.3096], ["O", 0.7798, 0.9371, 0.7677], ["Nb", 0.9006, 0.3596, 0.7255], ["O", 0.8774, 0.226, 0.659], ["O", 0.9519, 0.2493, 0.7607], ["O", 0.3597, 0.4982, 0.2666], ["Nb", 0.6805, 0.417, 0.5161], ["O", 0.8438, 0.502, 0.6918], ["O", 0.9281, 0.9102, 0.5734], ["Nb", 0.9904, 0.0656, 0.5273], ["O", 0.1023, 0.833, 0.3127], ["O", 0.1942, 0.0865, 0.534], ["Nb", 0.7045, 0.846, 0.6986], ["O", 0.9385, 0.9741, 0.8565], ["Nb", 0.6899, 0.3734, 0.3299], ["O", 0.0466, 0.4304, 0.4545], ["O", 0.7887, 0.1201, 0.8465], ["O", 0.264, 0.6861, 0.4959], ["O", 0.7296, 0.2812, 0.3833], ["O", 0.458, 0.5586, 0.3556], ["Nb", 0.4023, 0.0326, 0.8367], ["O", 0.1768, 0.4471, 0.3579], ["Nb", 0.5609, 0.5909, 0.2809], ["O", 0.7037, 0.2309, 0.7256], ["O", 0.6924, 0.3162, 0.6293], ["O", 0.8976, 0.9356, 0.6802], ["Nb", 0.4632, 0.449, 0.4156], ["O", 0.38, 0.9784, 0.3632], ["Nb", 0.8607, 0.6231, 0.7538], ["Nb", 0.0482, 0.6558, 0.2863], ["O", 0.6705, 0.5398, 0.7834], ["O", 0.4804, 0.0816, 0.6694], ["Nb", 0.6374, 0.0508, 0.5124], ["O", 0.0854, 0.7022, 0.4308], ["H", 0.6697, 0.9663, 0.276], ["H", 0.9503, 0.7452, 0.2089], ["H", 0.6561, 0.8082, 0.2281], ["H", 0.6279, 0.9926, 0.224], ["H", 0.5156, 0.8595, 0.8145], ["H", 0.7208, 0.1417, 0.8609], ["H", 0.2234, 0.7605, 0.859], ["H", 0.5446, 0.8884, 0.8706]]}, "definitions": "The barrier for holes is the channel's valence edge less the insulator's, and that for electrons is the insulator's conduction edge less the channel's. By our own rule, the glass's valence edge passes over one filled level for every 20 anions, which in oxides usually puts it 0.2 to 0.7 eV under the highest, and with nitrogen can put it further. Its conduction edge passes over up to as many empty levels that are spread over fewer than ten atoms.", "run_times": ["r²SCAN and HSE06 on the channel in our DFT code, 2 runs (3 to 12 atoms): 8 to 30 s each on 16 vCPUs (AMD EPYC, Intel Xeon).", "melt, quench and vibrations of the glass with PET-MAD, 6 runs (98 atoms): 1,696 to 1,790 s each on 4 vCPUs (Intel Xeon).", "r²SCAN relaxation of the glass in our DFT code, 6 runs (98 atoms): 217 to 749 s each on 16 vCPUs (AMD EPYC, Intel Xeon).", "levels of the glass in our DFT code, once with HSE06 and twice with dielectric-dependent PBE0, 6 runs (98 atoms): 242 to 459 s each on 16 vCPUs (AMD EPYC).", "melt and quench of the film with PET-MAD, 16 runs (124 atoms): 790 to 2,065 s each on 4 vCPUs (AMD EPYC, Intel Xeon).", "relaxation of the sheet on the film with PET-MAD and D3, 16 runs (160 atoms): 297 to 2,039 s each on 4 vCPUs (AMD EPYC, Intel Xeon).", "r²SCAN+rVV10 relaxation of the stack in our DFT code, 16 runs (160 atoms): 59 to 132 s each on 16 vCPUs (AMD EPYC, Intel Xeon)."]}